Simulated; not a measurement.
{"formula": "Ni4Cu9Al11", "space_group": "Cmmm", "property": "optical response and colour of a metal", "method": {"name": "r²SCAN", "program": "dft", "known_error": "In our tests on 21 metals, its reflectance near 633 nm missed the measured one by 4 percentage points in the median, but by 19 to 28 in copper, TiN and AuAl₂, and in an earlier test by 38 in VN."}, "notes": ["The spectrum is that of independent particles, without local fields or spin–orbit coupling. The free electrons' damping isn't calculated, but taken as 0.1 eV. The transitions between bands are smeared by 0.1 eV, and their lifetimes, which would smooth peaks and dips, are left out.", "A reflectance is a flat surface's at normal incidence, and the colour is that of its mirror reflection in daylight. They and ε are means over polarisations. The film is free-standing and has that mean ε, and the sunlight is AM1.5G. The sphere is far smaller than the wavelength, and a value for a range is a mean over photon energy.", "r²SCAN puts the filled d bands of Cu too high, so any transitions from them begin too low, in a true metal by some tenths of an eV.", "The lowest plasmon is taken as the first energy at which ε₁ rises through zero with an ε₂ under 2, or under 5 if that zero is sharp. The strongest peak of energy loss can lie far higher. Over 8 eV ε₁ often grazes zero, so the plasmon can be many eV wide, and another zero could have counted. Its energy hasn't been tested against measurement."], "structure": {"cell": {"a": 12.115, "b": 18.081, "c": 2.776}, "sites": [["Ni", "8p", 0.1507, 0.0987, 0], ["Cu", "2a", 0, 0, 0], ["Cu", "8p", 0.1066, 0.2406, 0], ["Cu", "8p", 0.1358, 0.4254, 0], ["Al", "2c", 0.5, 0, 0.5], ["Al", "4h", 0.2119, 0, 0.5], ["Al", "4j", 0, 0.136, 0.5], ["Al", "4j", 0, 0.3379, 0.5], ["Al", "8q", 0.238, 0.3256, 0.5]], "relaxed_in": "r²SCAN", "starting_structure": "a calculated one from the Alexandria database"}, "values": {"unscreened_plasma_energy_of_free_electrons_eV": 4.49, "least_unscreened_plasma_energy_over_polarisations_eV": 3.89, "polarisation_of_plasmon_and_onset": "along c", "lowest_plasmon_eV": 17.11, "interband_onset_eV": null, "reflectance_percent": {"450 nm": 66, "550 nm": 64, "633 nm": 65, "650 nm": 64}, "permittivity_at_633_nm": {"ε1": -5.9, "ε2": 35}, "interband_ε2": {"0.5 eV": 83, "0.75 eV": 47, "1 eV": 34, "1.25 eV": 28, "1.5 eV": 29, "2 eV": 33, "3 eV": 14, "5 eV": 7.3}, "plasmonic_quality_−ε1/ε2_at_633_nm": 0.17, "colour_CIELAB": {"L*": 84, "a*": 1, "b*": -1, "C*": 1}, "sunlight_absorbed_by_an_opaque_piece_percent": 34, "daylight_through_a_10_nm_film_percent": 14, "width_of_hyperbolic_range_eV": 0.0, "absorption_of_a_small_sphere_in_water_um2_per_um3": {"400 to 700 nm": 11, "700 to 1350 nm": 4.4}, "mean_interband_ε2_from_800_to_2500_nm": 40}, "ground_state": {"method": "r²SCAN", "program": "dft", "energy_above_hull_meV_per_atom": 88, "magnetic_order": "none"}, "notes_on_the_results": {"notes": ["The free electrons' plasma energy is 4.49 eV (4.3 along a, 3.9 along b and 5.1 along c). The plasmon is given for light polarised along c, where the crystal conducts best. That polarisation's ε₁ first rises through zero at 1.53 eV, but with an ε₂ of 22 that is too damped to count as a plasmon. The lowest zero that is sharp, or has little loss, is the plasmon at 17.11 eV.", "Up to 8 eV, the mean ε₂ of the transitions between bands has a local peak of 36 at 1.8 eV. For light polarised along c, the ε₂ of the transitions between bands is already over 1 at 0.3 eV, the lowest energy that is looked at, so no onset is given. A clear window, in which it stays under 1 just above the plasmon, is looked for only where the plasmon lies under 5 eV.", "At 633 nm, depending on the polarisation, it reflects 65% along a, 68% along b and 61% along c, a contrast of 8 points by the unrounded values.", "The absorption of a small sphere of it in water has no strong, clear peak between 0.5 and 5 eV, but rises to 73 μm² per μm³ by 5 eV. The sphere's plasmon needs ε₁ near −3.5 and a small ε₂.", "From 1.27 eV to 1.52 eV, ε₁ is negative for one polarisation and positive for another, and that is the widest of several such stretches. But to count as hyperbolic it has to be larger in size than ε₂ in both, and no such range is 0.05 eV wide. Within that stretch it comes nearest at 1.42 eV, where ε is 3.1 + 30i along a, 5.7 + 36i along b and −3.7 + 21i along c."]}, "run_times": {"this_property": ["r²SCAN single point with independent-particle optics (24 atoms, 192 k-points, 96-point k-mesh for the optics, 256 bands, k·p interpolation between the k-points): 2.5 min on 16 vCPUs (Intel Xeon)."]}}